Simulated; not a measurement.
{"material": "amorphous SiO₂/largely crystalline HfO₂ with an oxide layer of 75% Te and 25% Sr", "family": "dipole layers between amorphous silica and largely crystalline hafnia", "design": {"dopant": "Sr", "codopant": "Te", "share": 75}, "added_cations_1e14_per_cm2": {"Sr": 1.81, "Te": 5.44}, "method": "Learned potentials made this structure. NEP89 quenched the two films, and PET-MAD relaxed them, and then, with every mass set to 25 u, melted the middle of the stack at 5000 K, held it at 3200 K for 4.5 ps, cooled it to 1400 K in 9 ps and then to 100 K, and relaxed it. r²SCAN at 500 eV (PAW, Γ point, dipole correction) then relaxed it for up to 12 steps, towards 0.12 eV/Å. Atoms tagged 0 stayed where the potentials put them, and those tagged 2 moved as one body. The undoped stacks' and crystalline oxides' values were calculated beforehand in the DFT code, with the same PAW files. A threshold shift is the vacuum step of a blank, which is the same stack with a layer of HfO₂, less this stack's.", "check_against_measurements": "This method missed its check: for six elements, differences between mean shifts were 0.32 V off, where 0.25 was allowed and predicting no change gives 0.44. That supports a large change's direction, and not its size. The other quantities are unchecked. Measured with Sr alone, in other stacks: the most negative of five caps of unknown dose (Kirsch et al., Applied Physics Letters, 2008), whose shifts were 0.25 to 0.6 V in size (Sivasubramani et al., VLSI Symposium 2007). No measured shift was compared for Te.", "limits": "There is no silicon channel, gate metal or fixed charge, and the layer was put at the interface by hand. The potentials have no explicit long-range electrostatics. PET-MAD's energies favour large dipoles more than r²SCAN's do, so it probably exaggerates differences between layers. The slab's free faces can set its gap. The melt's height is fixed by an assumed volume for each oxide, which the added thickness mostly repeats.", "note": "This is one small glass. Its step scatters from glass to glass by 0.6 to 1.2 V, depending on the layer, so only the mean of many is a prediction. A state's shares are as the DFT code divides it among the atoms, and another division would give other shares.", "zero_of_the_shifts": "The blank only adds HfO₂ to HfO₂, which should shift nothing, yet its vacuum step lies 0.26 ± 0.05 V from that of the stack with no layer, for an unknown cause. So the zero of these shifts is unsure by about that much, and those from the blank were mostly more negative than the measured ones.", "threshold_shift_of_all_cells_V": {"mean": -0.873, "standard_error": 0.079, "cells": 127, "mean_from_the_stack_with_no_layer": -0.61}, "r2SCAN": {"vacuum_step_hafnia_less_silica_eV": 0.686, "slab_gap_eV": 2.358, "highest_filled_state_shares": {"Si": 0.0, "O": 0.93, "Hf": 0.06, "Te": 0.01, "Sr": 0.0}, "lowest_empty_state_shares": {"Si": 0.01, "O": 0.47, "Hf": 0.03, "Te": 0.48, "Sr": 0.0}, "threshold_shift_V": -2.769, "largest_force_left_eV_per_angstrom": 0.065, "dopants": {"Sr": {"effective_coordination_number": 4.34, "oxygen_bond_angstrom": 2.496, "share_of_its_oxygens_on_Si": 0.78, "share_of_its_oxygens_on_Hf": 0.11}, "Te": {"effective_coordination_number": 3.19, "oxygen_bond_angstrom": 1.925, "share_of_its_oxygens_on_Si": 0.22, "share_of_its_oxygens_on_Hf": 0.61}}, "Si_O_Si_bridges": 44, "oxygens_on_one_Si": 8, "O_O_bonds": 0}, "structure_from_the_learned_potentials": {"cell_angstrom": [10.5, 10.5, 30.0], "elements": "Si Si Si O O Si O Si O O O O O Si O Si O Si O O O Si O O Si O O O O O Si Si Si O Si Si O Si O O O O Si O Si O O O O O Si Si O O O Si Si O O O Si O O Si O O O O O O O O Hf O O O Hf O O O O O O O O O O O Hf Hf O O O O Hf O Hf Hf Hf Hf Hf O O O O Hf O Hf O Hf Hf O O O O Hf O O Hf O Hf Hf Hf O O Hf Hf O Hf Hf O O O O Hf O O O O O O O O O O Te Te Te Te O O Sr O O O O O O Te O Te O O O Sr O", "tags": "1000001001111010101000100000111111001100000110100011111111101111011010001222122122122221111112211121212112121222112111222112211122122121112212211111111111111111111111", "positions_angstrom": [[9.644, 6.141, 13.406], [4.351, 6.326, 8.934], [2.448, 8.462, 8.085], [2.838, 4.144, 6.245], [7.627, 9.33, 5.387], [5.653, 1.527, 7.834], [4.973, 0.857, 9.079], [7.677, 0.293, 6.081], [6.146, 0.677, 6.515], [2.978, 5.039, 12.752], [6.318, 10.211, 15.646], [3.783, 6.101, 10.449], [4.645, 9.904, 11.037], [7.079, 5.138, 6.187], [7.304, 9.716, 10.722], [1.261, 4.443, 6.494], [1.864, 4.141, 10.531], [0.442, 7.311, 6.435], [2.562, 0.848, 10.52], [1.574, 8.473, 6.701], [0.241, 3.421, 5.693], [9.214, 2.897, 6.01], [8.685, 5.412, 12.344], [8.537, 1.519, 5.35], [8.112, 7.9, 6.017], [5.745, 7.101, 8.775], [7.882, 7.853, 7.638], [10.353, 6.924, 7.886], [9.682, 4.086, 10.211], [9.669, 10.146, 11.938], [0.09, 7.603, 9.346], [8.877, 9.962, 10.514], [8.361, 4.928, 10.857], [0.41, 6.276, 10.217], [7.291, 6.694, 8.627], [4.309, 4.074, 6.923], [6.208, 10.39, 13.07], [7.212, 10.428, 14.378], [3.362, 9.729, 8.433], [4.557, 2.524, 7.235], [8.149, 4.062, 5.625], [8.451, 0.153, 7.499], [8.473, 1.536, 8.368], [9.451, 8.642, 9.807], [3.742, 0.094, 9.789], [7.405, 5.312, 7.779], [1.435, 8.469, 9.349], [3.285, 7.091, 7.999], [7.002, 2.208, 8.437], [9.685, 7.836, 5.583], [6.097, 0.019, 11.453], [1.815, 4.351, 13.704], [8.044, 6.289, 9.998], [8.939, 6.13, 14.855], [0.56, 9.771, 14.065], [9.769, 9.2, 13.319], [5.884, 3.082, 11.666], [9.128, 0.942, 9.787], [5.858, 5.936, 15.886], [4.376, 4.826, 8.358], [3.304, 4.723, 11.196], [7.064, 3.998, 10.977], [6.252, 1.586, 11.129], [0.615, 4.758, 9.666], [0.984, 4.418, 8.114], [4.445, 3.59, 11.017], [4.239, 4.342, 17.074], [9.368, 2.627, 7.608], [5.662, 2.954, 13.222], [7.318, 6.586, 5.452], [1.026, 5.926, 5.857], [5.529, 4.662, 5.997], [9.475, 8.195, 19.117], [3.798, 6.409, 22.827], [6.286, 1.163, 24.586], [3.799, 9.909, 22.829], [6.734, 2.86, 20.566], [6.328, 6.41, 22.629], [1.081, 6.405, 22.65], [2.525, 5.707, 18.106], [6.285, 4.661, 24.584], [3.486, 1.156, 24.647], [10.41, 1.207, 20.977], [8.726, 8.157, 24.65], [1.04, 4.656, 24.606], [6.286, 8.166, 24.579], [9.055, 2.902, 22.835], [4.405, 1.917, 15.808], [6.241, 10.15, 20.379], [4.733, 10.474, 16.868], [2.114, 4.521, 15.314], [2.927, 2.665, 18.94], [10.411, 4.618, 20.959], [6.328, 9.916, 22.625], [2.337, 6.406, 24.23], [0.087, 6.329, 19.03], [1.414, 6.274, 20.555], [1.509, 2.592, 20.558], [10.173, 1.154, 23.13], [1.441, 9.734, 20.596], [7.578, 9.908, 24.214], [10.356, 8.132, 21.001], [1.082, 9.908, 22.649], [2.642, 0.354, 17.549], [8.682, 5.083, 17.32], [2.337, 2.905, 24.229], [0.667, 1.061, 16.032], [10.17, 4.654, 23.132], [2.462, 7.118, 15.95], [7.578, 6.407, 24.216], [2.337, 9.907, 24.23], [9.055, 9.905, 22.833], [4.548, 8.531, 17.029], [5.067, 6.192, 18.849], [6.33, 2.906, 22.627], [4.118, 4.299, 19.194], [5.528, 0.108, 18.597], [5.545, 8.235, 20.917], [7.578, 2.904, 24.216], [3.486, 8.156, 24.646], [4.917, 4.659, 23.11], [4.369, 6.63, 17.004], [6.26, 6.391, 20.492], [1.082, 2.901, 22.648], [3.801, 2.908, 22.831], [9.186, 0.963, 19.311], [9.034, 4.896, 19.465], [8.523, 1.018, 17.279], [4.916, 8.16, 23.108], [4.918, 1.159, 23.11], [5.253, 1.263, 21.064], [1.041, 8.158, 24.607], [8.724, 4.654, 24.648], [2.459, 0.904, 20.752], [10.171, 8.157, 23.132], [0.505, 2.214, 18.644], [5.089, 4.717, 21.006], [9.539, 7.807, 17.054], [1.042, 1.158, 24.607], [8.728, 1.153, 24.648], [6.849, 3.108, 16.339], [9.056, 6.406, 22.838], [3.484, 4.658, 24.645], [7.714, 1.086, 20.688], [3.068, 10.121, 15.066], [1.94, 2.137, 17.328], [5.176, 3.718, 15.549], [1.431, 9.8, 15.891], [8.58, 2.359, 16.029], [0.472, 5.242, 13.46], [8.088, 1.333, 14.458], [3.73, 1.257, 13.453], [1.726, 2.808, 13.288], [5.682, 3.16, 18.987], [8.544, 2.962, 19.27], [7.589, 4.778, 20.815], [8.078, 9.586, 19.375], [0.189, 9.879, 18.984], [8.053, 6.664, 16.51], [2.473, 4.55, 20.554], [1.319, 5.822, 16.637], [8.359, 9.289, 14.11], [2.398, 8.011, 20.348], [9.963, 7.649, 12.899], [0.66, 1.851, 11.36], [7.936, 6.789, 19.345]]}, "structure_after_r2SCAN": {"cell_angstrom": [10.5, 10.5, 30.0], "elements": "Si Si Si O O Si O Si O O O O O Si O Si O Si O O O Si O O Si O O O O O Si Si Si O Si Si O Si O O O O Si O Si O O O O O Si Si O O O Si Si O O O Si O O Si O O O O O O O O Hf O O O Hf O O O O O O O O O O O Hf Hf O O O O Hf O Hf Hf Hf Hf Hf O O O O Hf O Hf O Hf Hf O O O O Hf O O Hf O Hf Hf Hf O O Hf Hf O Hf Hf O O O O Hf O O O O O O O O O O Te Te Te Te O O Sr O O O O O O Te O Te O O O Sr O", "tags": "1000001001111010101000100000111111001100000110100011111111101111011010001222122122122221111112211121212112121222112111222112211122122121112212211111111111111111111111", "positions_angstrom": [[9.726, 6.186, 13.363], [4.351, 6.326, 8.934], [2.448, 8.462, 8.085], [2.838, 4.144, 6.245], [7.627, 9.33, 5.387], [5.653, 1.527, 7.834], [4.976, 0.838, 9.058], [7.677, 0.293, 6.081], [6.146, 0.677, 6.515], [3.06, 5.089, 12.739], [6.46, 10.397, 15.615], [3.81, 6.121, 10.447], [4.689, 9.915, 11.033], [7.079, 5.138, 6.187], [7.33, 9.728, 10.674], [1.261, 4.443, 6.494], [1.919, 4.154, 10.52], [0.442, 7.311, 6.435], [2.581, 0.849, 10.517], [1.574, 8.473, 6.701], [0.241, 3.421, 5.693], [9.214, 2.897, 6.01], [8.709, 5.477, 12.33], [8.537, 1.519, 5.35], [8.112, 7.9, 6.017], [5.745, 7.101, 8.775], [7.882, 7.853, 7.638], [10.353, 6.924, 7.886], [9.72, 4.096, 10.221], [9.71, 10.165, 11.908], [0.097, 7.598, 9.351], [8.906, 9.974, 10.501], [8.406, 4.957, 10.854], [0.441, 6.276, 10.211], [7.291, 6.694, 8.627], [4.309, 4.074, 6.923], [6.331, 10.448, 13.038], [7.351, 10.528, 14.34], [3.362, 9.729, 8.433], [4.557, 2.524, 7.235], [8.149, 4.062, 5.625], [8.451, 0.153, 7.499], [8.473, 1.536, 8.368], [9.469, 8.653, 9.786], [3.759, 0.085, 9.801], [7.405, 5.312, 7.779], [1.443, 8.461, 9.345], [3.285, 7.091, 7.999], [7.002, 2.208, 8.437], [9.685, 7.836, 5.583], [6.144, 0.04, 11.434], [1.887, 4.418, 13.692], [8.085, 6.309, 9.974], [9.078, 6.201, 14.829], [0.654, 9.858, 14.015], [9.865, 9.24, 13.306], [5.945, 3.1, 11.618], [9.149, 0.954, 9.77], [6.024, 6.005, 15.824], [4.376, 4.826, 8.358], [3.35, 4.735, 11.193], [7.118, 4.014, 10.923], [6.277, 1.599, 11.063], [0.652, 4.754, 9.68], [0.984, 4.418, 8.114], [4.492, 3.607, 10.994], [4.381, 4.453, 17.005], [9.368, 2.627, 7.608], [5.787, 2.975, 13.172], [7.318, 6.586, 5.452], [1.026, 5.926, 5.857], [5.529, 4.662, 5.997], [9.676, 8.35, 19.057], [4.005, 6.559, 22.769], [6.493, 1.313, 24.528], [4.005, 10.059, 22.77], [6.918, 3.002, 20.506], [6.535, 6.56, 22.571], [1.288, 6.555, 22.592], [2.714, 5.879, 18.034], [6.492, 4.811, 24.525], [3.693, 1.306, 24.588], [10.607, 1.357, 20.906], [8.932, 8.307, 24.591], [1.247, 4.806, 24.548], [6.492, 8.316, 24.521], [9.262, 3.052, 22.776], [4.54, 2.047, 15.78], [6.454, 10.284, 20.346], [4.88, 10.598, 16.859], [2.171, 4.655, 15.278], [3.098, 2.828, 18.865], [10.612, 4.759, 20.888], [6.534, 10.066, 22.567], [2.544, 6.557, 24.171], [0.293, 6.476, 18.96], [1.609, 6.44, 20.509], [1.694, 2.759, 20.511], [10.38, 1.304, 23.071], [1.634, 9.898, 20.538], [7.785, 10.058, 24.156], [10.56, 8.28, 20.929], [1.289, 10.058, 22.59], [2.786, 0.495, 17.486], [8.819, 5.234, 17.283], [2.544, 3.055, 24.171], [0.852, 1.221, 15.917], [10.377, 4.804, 23.074], [2.626, 7.243, 15.865], [7.785, 6.557, 24.158], [2.544, 10.057, 24.172], [9.262, 10.055, 22.774], [4.744, 8.648, 16.909], [5.268, 6.325, 18.763], [6.537, 3.056, 22.568], [4.32, 4.446, 19.15], [5.69, 0.19, 18.563], [5.748, 8.374, 20.861], [7.785, 3.054, 24.157], [3.692, 8.307, 24.588], [5.124, 4.809, 23.052], [4.546, 6.759, 16.933], [6.456, 6.542, 20.433], [1.289, 3.051, 22.589], [4.008, 3.058, 22.772], [9.379, 1.118, 19.255], [9.22, 5.035, 19.419], [8.7, 1.138, 17.202], [5.122, 8.31, 23.05], [5.125, 1.309, 23.051], [5.463, 1.406, 20.997], [1.248, 8.308, 24.548], [8.931, 4.804, 24.589], [2.646, 1.071, 20.683], [10.378, 8.307, 23.073], [0.68, 2.375, 18.564], [5.288, 4.867, 20.939], [9.723, 7.93, 16.978], [1.249, 1.308, 24.548], [8.935, 1.303, 24.59], [7.001, 3.158, 16.256], [9.262, 6.556, 22.779], [3.691, 4.808, 24.586], [7.918, 1.241, 20.629], [3.178, 10.205, 15.012], [2.124, 2.294, 17.278], [5.337, 3.84, 15.516], [1.55, 9.952, 15.852], [8.731, 2.457, 15.948], [0.529, 5.248, 13.336], [8.264, 1.415, 14.37], [3.858, 1.353, 13.484], [1.833, 2.869, 13.284], [5.856, 3.285, 18.921], [8.725, 3.11, 19.191], [7.779, 4.922, 20.751], [8.283, 9.738, 19.328], [0.388, 10.025, 18.906], [8.225, 6.81, 16.476], [2.668, 4.714, 20.494], [1.474, 6.006, 16.613], [8.458, 9.34, 14.097], [2.591, 8.174, 20.272], [10.064, 7.695, 12.856], [0.702, 1.821, 11.482], [8.14, 6.956, 19.312]]}, "run_times": ["melt and quench of 2 cells with the learned potential PET-MAD, 64 runs (166 atoms): 2,461 to 4,590 s each on 4 vCPUs (AMD EPYC, Intel Xeon).", "r²SCAN relaxation, 128 runs (166 atoms): 135 to 1,340 s each on 16 vCPUs (AMD EPYC, Intel Xeon).", "HSE06 single point, 3 runs (166 atoms): 553 to 999 s each on 16 vCPUs (AMD EPYC, Intel Xeon)."]}